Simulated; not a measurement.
{"formula": "SrCaInN", "space_group": "Cmcm", "property": "electric field gradients and quadrupole couplings", "method": {"name": "r²SCAN", "program": "dft", "known_error": "In our tests on 74 crystals, 83 quadrupole couplings of various elements lay typically 10% from the measured ones, and within 25% four times in five, though small ones can be far off."}, "notes": ["The gradients are for atoms at rest. Vzz is the tensor's principal value of largest size. A coupling is the size of eQVzz/h, for the isotope's tabulated quadrupole moment Q (Stone, IAEA, INDC(NDS)-0833, 2021).", "Spin–orbit coupling is left out, which can move the gradients at and beside In. In our tests it moved some heavy elements' by next to nothing, and Bi's in Bi₂Se₃ by over half."], "caution": "Some of these results are doubtful; see the notes after them.", "values": {"sites": {"Sr": {"Vzz_1e21_V_per_m2": 9.14, "asymmetry": 0.1, "isotope": "87Sr", "quadrupole_coupling_size_MHz": 67.4, "highest_NQR_line_MHz": 11.2}, "Ca": {"Vzz_1e21_V_per_m2": -3.79, "asymmetry": 0.47, "isotope": "43Ca", "quadrupole_coupling_size_MHz": 3.74, "highest_NQR_line_MHz": 0.783}, "In": {"Vzz_1e21_V_per_m2": 18.9, "asymmetry": 0.35, "Vzz_axis": "along a", "isotope": "115In", "quadrupole_coupling_size_MHz": 352, "highest_NQR_line_MHz": 58.1}, "N": {"Vzz_1e21_V_per_m2": -1.46, "asymmetry": 0.99, "isotope": "14N", "quadrupole_coupling_size_MHz": 0.719, "highest_NQR_line_MHz": 0.717}}}, "structure": {"cell": {"a": 3.649, "b": 21.541, "c": 4.966}, "sites": [["Sr", "4c", 0, 0.1215, 0.25], ["Ca", "4c", 0, 0.2766, 0.25], ["In", "4c", 0, 0.4651, 0.25], ["N", "4c", 0, 0.7032, 0.25]], "relaxed_in": "r²SCAN", "starting_structure": "a calculated one, made by putting other elements into a structure from the Materials Project or the Crystallography Open Database and relaxing it with the learned potential PET-OMat"}, "ground_state": {"method": "r²SCAN", "program": "dft", "energy_above_hull_meV_per_atom": 7, "magnetic_order": "none"}, "notes_on_the_results": {"notes": ["By Löwdin's projections, In's p orbital along the axis of Vzz holds 0.53 electrons, and the two across it 0.78 each on average. These counts move charge from anions to cations, so they compare only between sites with like neighbours, and to about 0.03 electron. In our tests such counts followed large changes of a gradient, but not always those of about 10%.", "At Sr, Ca and N, a coarser mesh of k-points may change the gradient by up to a quarter, or by 0.04 × 10²¹ V/m² where it is small.", "Where the asymmetry is near 1, Vzz's sign and axis say little."]}, "run_times": {"this_property": ["r²SCAN single point with electric field gradients, 2 runs (8 atoms): 13 s (1,188 k-points) and 15 s (2,160 k-points) on 16 vCPUs (AMD EPYC).", "r²SCAN single point (8 atoms, 450 k-points): 22 s on 4 vCPUs (AMD EPYC).", "Together these used 8.9 vCPU-minutes."]}}